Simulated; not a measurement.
{"formula": "MgSiO3", "space_group": "P2_1/c", "property": "point defect", "of": {"defect": "interstitial O"}, "method": {"name": "HSE06 supercell at one k-point, with the atoms relaxed from where r²SCAN left them after a search in PBEsol, and corrected for its size, with r²SCAN's changes of energy in a larger supercell of 160 atoms", "program": "VASP 6.6.1, with our DFT code for the band gap and the permittivities, and pydefect 0.10.1 for the correction", "known_error": "This sort of defect wasn't checked systematically, but donors' levels deeper than 0.1 eV were 0.3 eV from measured ones on average, and anion vacancies' 0.5 eV; those tests had no larger supercell and no relaxation in the hybrid."}, "notes": ["Charges from 0 to −2 were calculated, in a supercell of 80 atoms whose images lie 9.6 Å apart. There, at one mean-value k-point, away from Γ, VASP relaxed 47 defect structures with PBEsol, and then, with r²SCAN, the best at each charge that the defect held. A relaxation stops, often at its first step in the second functional, once it is predicted to gain under 4 meV more in the first or 8 meV in the second, and that gain is counted. One that runs out of steps may have up to 50 meV left. The size correction (after Kumagai and Oba) uses a static permittivity of 6.0 to 7.5 by axis.", "Each charge's spin was chosen at a k-point that splits degenerate levels, and in PBEsol unless another came close there, so a higher one may be the true one. Only its likeliest places were calculated, so a lower one may have been missed. Only the nearest neighbours are listed, so longer bonds may be left out.", "The remaining notes are on the crystal's structure and ground state.", "The gap in r²SCAN is typically 20 to 30% too narrow, by our tests."], "caution": "Some of these results are doubtful; see the notes after them.", "values": {"host_band_gap_eV": 6.73, "stable_charges": [0, -1, -2], "further_charges_may_be_stable": true, "transition_levels": [{"charges": "0/-1", "above_valence_band_eV": 2.73, "below_conduction_band_eV": 4.01}, {"charges": "-1/-2", "above_valence_band_eV": 3.08, "below_conduction_band_eV": 3.65}]}, "structure": {"cell": {"a": 9.375, "b": 8.81, "c": 5.166, "beta": 103.28}, "sites": [["Mg", "4e", 0.2441, 0.0127, 0.4573], ["Mg", "4e", 0.2489, 0.6536, 0.4652], ["Si", "4e", 0.0536, 0.1629, 0.825], ["Si", "4e", 0.4567, 0.159, 0.2527], ["O", "4e", 0.1057, 0.193, 0.1543], ["O", "4e", 0.1239, 0.6604, 0.7474], ["O", "4e", 0.1344, 0.0176, 0.7447], ["O", "4e", 0.3665, 0.6604, 0.1797], ["O", "4e", 0.3769, 0.5009, 0.6979], ["O", "4e", 0.3938, 0.2185, 0.5115]], "relaxed_in": "r²SCAN", "starting_structure": "a measured one from the Crystallography Open Database"}, "ground_state": {"method": "r²SCAN", "program": "our DFT code", "energy_above_hull_meV_per_atom": 0, "magnetic_order": "none"}, "notes_on_the_results": {"notes": ["VASP then relaxed the perfect cell and three of the defect's structures in HSE06, on the same lattice. The perfect cell's atoms moved by up to 0.01 Å, which gained 0.02 eV, and the defect's structures were given the same moves beforehand. The valence-band top is the perfect cell's highest level, moved by r²SCAN's step from its k-point to the true top. The gap of 6.73 eV is HSE06's by our DFT code on r²SCAN's structure, plus the 0.01 eV by which relaxing widened it at the cell's k-point.", "With r²SCAN, VASP also relaxed the states that are stable or nearly so in a larger supercell, of 160 atoms whose images lie 12.3 Å apart, and corrected them likewise. That changed their energies by −0.01 eV at 0, −0.49 eV at −1 and −0.11 eV at −2. HSE06 wasn't run in that cell, and its energies at those charges are given the same changes. A still larger cell might move a level by up to as much again, either way.", "At a charge of −1 the larger supercell lowered the energy by 0.43 eV against the nearest other charges', so the first one was relaxed again with r²SCAN, from HSE06's structure. It ended 0.31 eV lower than before, in much the same form as the larger cell's. HSE06's own relaxation has already reached that form, so its energy at that charge is given a change of −0.18 eV instead.", "As the Fermi level rises through the gap, the defect's charge goes from 0 to −1, then −2. (0/−1) lies 2.73 eV above the valence-band top and 4.01 eV below the conduction-band bottom. (−1/−2) lies 3.08 eV above the valence-band top and 3.65 eV below the conduction-band bottom. No positive state was found to be stable in the gap.", "Counting from the valence-band top, the study from r²SCAN's energies, in HSE06's gap of 6.72 eV on r²SCAN's structure, has (0/−1) at 2.67 eV; (−1/−2) at 3.22 eV.", "At a charge of −2, it has 2 Si at 1.67 to 1.79 Å and 1 Mg at 1.96 Å, and one O atom has moved 0.9 Å away from it. At a charge of −1, with one unpaired electron and 65% of the atoms' spin on one O, it has 1 Si at 1.70 Å, 1 Mg at 1.93 Å and 1 O at 2.01 Å, and one O atom has moved 1.0 Å away from it. At a charge of 0, it has 1 O at 1.52 Å and 1 Si at 1.77 Å.", "The defect's own relaxation in HSE06 gained 0.11 eV at 0, 0.42 eV at −1 and 0.02 eV at −2.", "No figures are given for its capture of an electron at a charge of −1, since the larger supercell changed the energies of the two charges, but the atoms' relaxation between them was calculated only in the smaller one.", "At a charge of −2 at least one starting structure didn't settle, or rearranged the whole cell, and is left out. No run was made at a positive charge, since the search stops where PBEsol shows no level of the defect's own for more holes, so such a state isn't ruled out.", "HSE06 often makes so wide a gap too narrow, by a few tenths of an eV or, in the widest, by over 2 eV, so levels may lie further from one edge or both than is given, and one just inside the true gap may be missed."]}, "run_times": {"this_property": ["Our DFT code, r²SCAN single point (40 atoms, 24 k-points): 24 s on 4 vCPUs (Intel Xeon 6975P-C).", "Our DFT code, HSE06 single point with band energies (40 atoms, 16 k-points, bands at 4 k-points): 3.5 min on 16 vCPUs (AMD EPYC).", "Our DFT code, r²SCAN single point with band energies (40 atoms, 54 k-points, bands at 4 k-points): 43 s on 4 vCPUs (AMD EPYC 7R13).", "Our DFT code, r²SCAN DFPT Γ-point phonons, permittivity and Born charges with their ground state (40 atoms, 24 k-points, further k-points of its own for the field's response): 2.1 min on 16 vCPUs (AMD EPYC).", "pydefect, finite-size charge corrections, 32 runs: 2 to 4 s each on 4 vCPUs, summing to 67 s.", "Its runs, timed or not, include those on the perfect crystal, and the semilocal search for the defect's structures."]}}